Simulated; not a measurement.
{"formula": "Nb4C2BiAs", "space_group": "P-6m2", "property": "electric field gradients and quadrupole couplings", "method": {"name": "r²SCAN", "program": "dft", "known_error": "In our tests on 74 crystals, 83 quadrupole couplings of various elements lay typically 10% from the measured ones, and within 25% four times in five, though small ones can be far off."}, "notes": ["The gradients are for atoms at rest. Vzz is the tensor's principal value of largest size. A coupling is the size of eQVzz/h, for the isotope's tabulated quadrupole moment Q (Stone, IAEA, INDC(NDS)-0833, 2021, and for Bi arXiv:2503.19488). A site's number counts its element's sites in the structure's order. The gradients are calculated with harder PAW data than usual, which can change the gradients at elements other than Bi by about a tenth.", "Spin–orbit coupling is left out, which can move the gradients at and beside Bi. In our tests it moved some heavy elements' by next to nothing, and Bi's in Bi₂Se₃ by over half.", "At Nb1, Nb2, C and As, a coarser mesh of k-points may change the gradient by up to a quarter, or by 0.04 × 10²¹ V/m² where it is small."], "structure": {"cell": {"a": 3.364, "c": 12.689}, "sites": [["Nb", "2g", 0, 0, 0.356], ["Nb", "2h", "1/3", "2/3", 0.1828], ["C", "2i", "2/3", "1/3", 0.265], ["Bi", "1a", 0, 0, 0], ["As", "1d", "1/3", "2/3", 0.5]], "relaxed_in": "r²SCAN", "starting_structure": "a calculated one from the Open Quantum Materials Database"}, "values": {"sites": {"Nb1": {"Vzz_1e21_V_per_m2": -0.71, "asymmetry": 0.0, "isotope": "93Nb", "quadrupole_coupling_size_MHz": 5.47, "highest_NQR_line_MHz": 0.911}, "Nb2": {"Vzz_1e21_V_per_m2": 3.18, "asymmetry": 0.0, "isotope": "93Nb", "quadrupole_coupling_size_MHz": 24.6, "highest_NQR_line_MHz": 4.1}, "C": {"Vzz_1e21_V_per_m2": 0.32, "asymmetry": 0.0}, "Bi": {"Vzz_1e21_V_per_m2": -43.5, "asymmetry": 0.0, "Vzz_axis": "along c", "isotope": "209Bi", "quadrupole_coupling_size_MHz": 444, "highest_NQR_line_MHz": 74.0}, "As": {"Vzz_1e21_V_per_m2": -3.95, "asymmetry": 0.0, "isotope": "75As", "quadrupole_coupling_size_MHz": 29.7, "highest_NQR_line_MHz": 14.8}}}, "ground_state": {"method": "r²SCAN", "program": "dft", "energy_above_hull_meV_per_atom": 84, "magnetic_order": "none"}, "notes_on_the_results": {"notes": ["By Löwdin's projections, Bi's p orbital along the axis of Vzz holds 1.28 electrons, and the two across it 1.06 each on average. These counts move charge from anions to cations, so they compare only between sites with like neighbours, and to about 0.03 electron. In our tests such counts followed large changes of a gradient, but not always those of about 10%."]}, "run_times": {"this_property": ["r²SCAN single point with electric field gradients (8 atoms, 4,032 k-points, 800 eV cutoff): 29 s on 16 vCPUs (AMD EPYC).", "r²SCAN single point with electric field gradients (8 atoms, 1,805 k-points, 800 eV cutoff): 59 s on 4 vCPUs (Intel Xeon).", "r²SCAN single point (8 atoms, 900 k-points): 32 s on 4 vCPUs (Intel Xeon).", "Together these used 14 vCPU-minutes."]}}